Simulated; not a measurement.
{"formula": "MoSb2S", "space_group": "C2/m", "property": "band gap", "method": {"name": "HSE06, without phonons or spin–orbit coupling, but for the values that name the coupling", "program": "dft", "known_error": "In our tests HSE06 closed several narrow gaps, of up to 0.3 eV, and an optical one of 0.75 eV. A zero can also be false where the real crystal has a lower symmetry."}, "notes": ["The calculation keeps the crystal's symmetry, so it could miss a gap that needs orbitals or charges to order, or atoms to pair."], "structure": {"cell": {"a": 36.885, "b": 6.446, "c": 6.583, "beta": 94.29}, "sites": [["Mo", "4i", 0.122, 0, 0.3278], ["Mo", "4i", 0.3779, 0, 0.6715], ["Mo", "8j", 0.1279, 0.2505, 0.6671], ["Sb", "4i", 0.0109, 0, 0.7971], ["Sb", "4i", 0.0863, 0, 0.9222], ["Sb", "4i", 0.4137, 0, 0.078], ["Sb", "4i", 0.4893, 0, 0.2032], ["Sb", "8j", 0.1629, 0.2503, 0.0729], ["Sb", "8j", 0.2389, 0.2256, 0.203], ["S", "4i", 0.1714, 0, 0.5831], ["S", "4i", 0.3285, 0, 0.4174], ["S", "8j", 0.0784, 0.25, 0.4125]], "relaxed_in": "r²SCAN", "starting_structure": "a measured one from the Crystallography Open Database"}, "values": {"band_gap_eV": 0.0, "band_gap_with_spin_orbit_eV": 0.0}, "ground_state": {"method": "r²SCAN", "program": "dft", "energy_above_hull_meV_per_atom": 0, "band_gap_eV": 0.0, "band_gap_with_spin_orbit_eV": 0.0, "magnetic_order": "none"}, "notes_on_the_results": {"notes": ["When HSE06 is made self-consistent with spin–orbit coupling, there is still no gap."]}, "run_times": {"this_property": ["HSE06 single point with band energies, 2 runs (32 atoms): 88 s (20 k-points, bands at 7 k-points) and 89 s (9 k-points, bands at 9 k-points) on 32 vCPUs (AMD EPYC).", "HSE06 single point (32 atoms, 9 k-points): 5.0 min on 16 vCPUs (AMD EPYC).", "HSE06 single point (32 atoms, 20 k-points): 7.3 min on 32 vCPUs (AMD EPYC).", "r²SCAN+SOC single point with band energies (32 atoms, 35 k-points, with a search for the band edges over many further k-points): 5.7 min on 16 vCPUs (AMD EPYC).", "HSE06+SOC single point with band energies (32 atoms, 20 k-points, bands at 2 k-points): 21 min on 16 vCPUs (Intel Xeon).", "Together these used 14 vCPU-hours."]}}